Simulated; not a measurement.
{"formula": "Ba2AgZn3", "space_group": "Cm", "property": "optical response and colour of a metal", "method": {"name": "r²SCAN", "program": "dft", "known_error": "In our tests on 21 metals, its reflectance near 633 nm missed the measured one by 4 percentage points in the median, but by 19 to 28 in copper, TiN and AuAl₂, and in an earlier test by 38 in VN."}, "notes": ["The spectrum is that of independent particles, without local fields or spin–orbit coupling. The free electrons' damping isn't calculated, but taken as 0.1 eV. The transitions between bands are smeared by 0.1 eV, and their lifetimes, which would smooth peaks and dips, are left out.", "A reflectance is a flat surface's at normal incidence, and the colour is that of its mirror reflection in daylight. They and ε are means over polarisations. The film is free-standing and has that mean ε, and the sunlight is AM1.5G. The sphere is far smaller than the wavelength, and a value for a range is a mean over photon energy. The dip is the lowest clear local minimum from 390 to 750 nm, and its place is only rough.", "The lowest plasmon is taken as the first energy at which ε₁ rises through zero with an ε₂ under 2, or under 5 if that zero is sharp. The strongest peak of energy loss can lie far higher. Over 8 eV ε₁ often grazes zero, so the plasmon can be many eV wide, and another zero could have counted. Its energy hasn't been tested against measurement."], "structure": {"cell": {"a": 11.175, "b": 5.014, "c": 8.028, "beta": 135.3}, "sites": [["Ba", "2a", 0, 0, 0], ["Ba", "2a", 0.1158, 0, 0.622], ["Ag", "2a", 0.3969, 0, 0.5781], ["Zn", "2a", 0.3976, 0, 0.2221], ["Zn", "2a", 0.7119, 0, 0.3881], ["Zn", "2a", 0.725, 0, 0.0613]], "relaxed_in": "r²SCAN", "starting_structure": "a calculated one from the Open Quantum Materials Database"}, "values": {"unscreened_plasma_energy_of_free_electrons_eV": 3.58, "least_unscreened_plasma_energy_over_polarisations_eV": 3.34, "polarisation_of_plasmon_and_onset": "in the direction in which the crystal conducts best", "lowest_plasmon_eV": 9.91, "interband_onset_eV": null, "reflectance_percent": {"450 nm": 60, "550 nm": 58, "633 nm": 56, "650 nm": 56}, "permittivity_at_633_nm": {"ε1": -2.7, "ε2": 18}, "dip_in_reflectance": {"wavelength_nm": 700, "reflectance_percent": 55}, "interband_ε2": {"0.5 eV": 71, "0.75 eV": 54, "1 eV": 36, "1.25 eV": 22, "1.5 eV": 17, "2 eV": 18, "3 eV": 7.3, "5 eV": 3.7}, "plasmonic_quality_−ε1/ε2_at_633_nm": 0.15, "colour_CIELAB": {"L*": 81, "a*": -2, "b*": -2, "C*": 3}, "sunlight_absorbed_by_an_opaque_piece_percent": 37, "daylight_through_a_10_nm_film_percent": 26, "width_of_hyperbolic_range_eV": 0.0, "absorption_of_a_small_sphere_in_water_um2_per_um3": {"400 to 700 nm": 22, "700 to 1350 nm": 6.4}, "mean_interband_ε2_from_800_to_2500_nm": 37}, "ground_state": {"method": "r²SCAN", "program": "dft", "energy_above_hull_meV_per_atom": 41, "magnetic_order": "none"}, "notes_on_the_results": {"notes": ["The free electrons' plasma energy is 3.58 eV (3.9 along b, 3.5 at 6° from c and 3.3 nearly perpendicular to the bc plane). The plasmon is given for light polarised in the direction in which the crystal conducts best. With the transitions between bands, the lowest plasmon lies at 9.91 eV, where that polarisation's ε₁ rises through zero and ε₂, with the free electrons' part, is 0.74.", "For light polarised in the direction in which the crystal conducts best, the ε₂ of the transitions between bands is already over 1 at 0.3 eV, the lowest energy that is looked at, so no onset is given. A clear window, in which it stays under 1 just above the plasmon, is looked for only where the plasmon lies under 5 eV.", "At 633 nm, by axis, ε is −5.1 + 14i at 10° from c, −4.8 + 15i along b and 1.7 + 24i nearly perpendicular to the bc plane.", "The absorption of a small sphere of it in water has no strong, clear peak between 0.5 and 5 eV, but rises to 110 μm² per μm³ by 5 eV. The sphere's plasmon needs ε₁ near −3.5 and a small ε₂.", "From 1.63 eV to 2.00 eV, ε₁ is negative for one polarisation and positive for another. But to count as hyperbolic it has to be larger in size than ε₂ in both, and no such range is 0.05 eV wide. Within that stretch it comes nearest at 1.76 eV, where ε is −6.8 + 16i at 10° from c and 3.9 + 18i nearly perpendicular to the bc plane.", "The remaining notes are on the crystal's structure and ground state.", "Another structure of this formula, one from Alexandria in space group Fmmm, lies 12 meV per atom below the crystal."]}, "run_times": {"this_property": ["r²SCAN single point with independent-particle optics (6 atoms, 384 k-points, 96-point k-mesh for the optics, 93 bands, k·p interpolation between the k-points): 77 s on 4 vCPUs (AMD EPYC)."]}}